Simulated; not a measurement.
{"formula": "Cu3TaSe2S2", "space_group": "Cmm2", "property": "second-order optical susceptibility", "method": {"name": "r²SCAN perturbation theory to third order, for the electrons at low frequency with the ions held", "program": "The DFT code, with our own scripts for the figures over directions", "known_error": "In our tests on 17 crystals with gaps over 1.5 eV in r²SCAN, a main entry was typically 15% from the one measured with infrared light and at worst 3 times it, in NaNO₂, and small entries were far rougher."}, "notes": ["The response has local fields but no excitons, and keeps r²SCAN's own gap, which is about 1.9 eV on its k-mesh, though a mesh can miss the band edges.", "d is half of χ⁽²⁾, in Voigt's notation with x, y and z along a, b and c. Symmetry, and Kleinman's at low frequency, gives the entries that aren't listed, and all change sign in the inverted crystal.", "A powder's d is Kurtz and Perry's root mean square over orientations, which ignores phase matching. The largest d is a size, without its sign.", "Copper's filled 3d levels lie too high in r²SCAN, which often makes the gap far too narrow, so the electrons' response may be several times too large.", "The values leave out spin–orbit coupling.", "The remaining notes are on the crystal's structure and ground state.", "r²SCAN puts Cu's and Ag's filled d levels too high, so such a compound's gap is typically 0.6 to 1.1 eV too narrow, and can close."], "values": {"powder_d_pm_per_V": 7.21, "largest_d_with_pump_and_harmonic_polarised_alike_pm_per_V": 9.67, "light_polarised_for_that_d": "at θ = 58° from z and φ = 0° from x", "d_pm_per_V": {"d31": 9.24, "d32": -6.79, "d33": -5.99}, "refractive_indices_for_light_polarised": {"along a": 2.512, "along b": 2.485, "along c": 2.484}, "miller_ratio_pm_per_V": 0.051}, "structure": {"cell": {"a": 7.772, "b": 8.015, "c": 5.574}, "sites": [["Cu", "2a", 0, 0, 0], ["Cu", "4c", 0.25, 0.25, 0.4826], ["Ta", "2a", 0, 0, 0.4961], ["Se", "4d", 0.258, 0, 0.7446], ["S", "4e", 0, 0.2335, 0.2534]], "relaxed_in": "r²SCAN", "starting_structure": "a calculated one from the Materials Project"}, "ground_state": {"method": "r²SCAN", "program": "dft", "energy_above_hull_meV_per_atom": 0, "magnetic_order": "none"}, "notes_on_the_results": {"notes": ["Miller's ratio is the powder's d over the cube of the mean linear susceptibility. The run bounds its own numerical error at 0.01 pm/V in an entry of d."]}, "run_times": {"this_property": ["r²SCAN DFPT Raman tensors and χ⁽²⁾ with their ground state (8 atoms, 4×4×4 k-mesh, 6×6×6 k-mesh for the density and further k-points of its own for the field's response): 84 s on 16 vCPUs (AMD EPYC)."]}}